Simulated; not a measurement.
{"formula": "CeY2UO8", "space_group": "Pmmm", "property": "relaxed structure and formation energy", "method": {"name": "r²SCAN", "program": "dft", "known_error": "On compounds of Pa to Cm in our tests, with or without rVV10, it missed over 50 measured formation enthalpies by 0.07 to 0.08 eV per atom and 147 volumes by 2.2% on average. Its competing phases and elements may have used any of our builds. Put on one zero, their energies agreed within 0.13 meV per atom in nine of ten, but about one magnetic run in fifty ended in another state."}, "notes": ["A learned potential took the relaxation's first steps, and DFT finished it. No distortion of lower symmetry was looked for, except any that an order of spins or orbitals brings, so the crystal may be unstable against one.", "The values with spin–orbit coupling rest on a further run, with no atom moved. All the others leave it out. With Pa to Cm we haven't tested the coupling's effect on the formation energy against measurement, and it can differ much between functionals and between programs.", "The hull is built from a list of measured and predicted phases of these elements, in the same method. Most of those were relaxed by a learned potential and then loosely by DFT, which in a few left the potential's cell as it was.", "In our tests the cohesive energies of 22 transition metals missed by 0.4 eV per atom on average, and a compound carries its elements' errors in proportion.", "In our tests the cohesive energies of Th to Cm missed by up to 1 eV per atom.", "A label such as O1 counts that element's sites, in the structure's order.", "The formation energy is relative to fcc Ce, hcp Y (ferromagnetic in r²SCAN, unlike the real metal; the moments lower that metal by about 40 meV per Y atom), α-U and O₂ molecules.", "Our list of phases has no other structure of this formula, so none was compared.", "Uranium has no stable isotope, so this crystal is radioactive.", "Where empty 5f levels set the gap, that in r²SCAN can be far narrower than a hybrid functional's, and we haven't tested it against measurement."], "values": {"formation_energy_eV_per_atom": -3.727, "energy_above_hull_meV_per_atom": 8, "cohesive_energy_eV_per_atom": 7.09, "band_gap_eV": 1.69, "gap_is_direct": true, "least_direct_gap_eV": 1.69, "density_g_per_cm3": 7.44, "volume_Å3_per_atom": 12.71, "magnetic_order": "none", "formation_energy_with_spin_orbit_eV_per_atom": -3.748, "band_gap_with_spin_orbit_eV": 1.59, "least_direct_gap_with_spin_orbit_eV": 1.61, "dimensions_of_bonding": 3, "is_polar": false, "nearest_neighbours_Å": {"U–O": 2.16, "Y–O": 2.31, "Ce–O": 2.32}, "neighbours": {"Ce": "8 O (4 at 2.32 and 4 at 2.40 Å) [CeO₈ cube]", "Y": "8 O (2 at 2.31, 4 at 2.36 and 2 at 2.37 Å) [YO₈ cube]", "U": "8 O (4 at 2.16 and 4 at 2.26 Å) [UO₈ cube]", "O1": "2 Y at 2.31 Å and 2 Ce at 2.32 Å", "O2": "2 U at 2.26 Å and 2 Y at 2.37 Å", "O3": "1 U at 2.16 Å, 2 Y at 2.36 Å and 1 Ce at 2.40 Å"}, "shortest_distances_of_other_pairs_Å": {"Y–Y": 3.76, "Ce–U": 3.76, "Ce–Y": 3.78, "Y–U": 3.78, "Ce–Ce": 3.79, "U–U": 3.79}, "lowest_mixture_of_other_formulas": [{"formula": "Y2UO6", "space_group": "Immm", "share_of_atoms": 0.75, "formation_energy_eV_per_atom": -3.741, "structure_is_by_analogy": true}, {"formula": "CeO2", "space_group": "Fm-3m", "share_of_atoms": 0.25, "formation_energy_eV_per_atom": -3.718, "structure_is_from": "the Materials Project"}], "energy_above_that_mixture_meV_per_atom": 8}, "structure": {"cell": {"a": 3.79, "b": 5.347, "c": 7.529}, "sites": [["Ce", "1a", 0, 0, 0], ["Y", "2t", 0.5, 0.5, 0.25], ["U", "1c", 0, 0, 0.5], ["O", "2o", 0.5, 0.2488, 0], ["O", "2p", 0.5, 0.2317, 0.5], ["O", "4u", 0, 0.2399, 0.2692]], "relaxed_in": "r²SCAN", "before_relaxation": {"source": "a calculated one from the Alexandria database", "space_group": "Pmmm", "cell": {"a": 3.816, "b": 5.385, "c": 7.582}, "sites": [["Ce", "1a", 0, 0, 0], ["Y", "2t", 0.5, 0.5, 0.2499], ["U", "1c", 0, 0, 0.5], ["O", "2o", 0.5, 0.2481, 0], ["O", "2p", 0.5, 0.231, 0.5], ["O", "4u", 0, 0.2393, 0.2691]]}}, "notes_on_the_results": {"notes": ["Through its 8 O, Ce shares edges with 2 Ce, 8 Y and 2 U. Through its 8 O, Y shares edges with 4 Ce, 4 Y and 4 U. Through its 8 O, U shares edges with 2 Ce, 8 Y and 2 U.", "No moments survive from a start with parallel spins.", "The band gap is direct, at the zone-boundary point k = (0.5, 0, 0). Here k is in the reciprocal axes of the conventional cell."]}, "run_times": {"relaxation_and_ground_state": ["The learned potential PET-OMat, first guess at the structure, which DFT may not use (12 atoms): 9 s on 4 vCPUs (AMD EPYC).", "r²SCAN single point, 3 runs (12 atoms): from 10 s (54 k-points) to 20 s (240 k-points) on 4 vCPUs, summing to 41 s.", "r²SCAN relaxation (12 atoms, 72 k-points, 6 steps): 32 s on 4 vCPUs (AMD EPYC).", "r²SCAN single point with band energies, 2 runs (12 atoms, 60 k-points): 11 s (bands at 4 k-points) and 13 s (bands at 89 k-points) on 4 vCPUs (Intel Xeon).", "r²SCAN+SOC single point with band energies (12 atoms, 54 k-points, bands at 11 k-points): 5 s on 16 vCPUs (AMD EPYC).", "Together these used 8.4 vCPU-minutes."]}}